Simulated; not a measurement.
{"formula": "CuNb3O8", "space_group": "P2_1/c", "property": "relaxed structure and ground state", "method": {"name": "r²SCAN+D4", "program": "dft", "in_general": "The crystal is relaxed with density functional theory in a plane-wave PAW code, using r²SCAN+D4, with spin. That is r²SCAN, a meta-GGA functional, with the D4 correction for dispersion forces. DFT starts from a learned potential's guess (PET-MAD or PET-OMat) where that lies near the starting structure, and from the starting structure too where the guess goes far. A few collinear magnetic orders are tried wherever a moment survives, and the relaxation keeps the starting symmetry unless such an order lowers it. All this is at 0 K, for perfectly ordered crystals, without zero-point energy, spin–orbit coupling or a Hubbard U. D4 adds an attraction between pairs of atoms, whose strength goes by their elements, their numbers of neighbours and their estimated charges, and a term for triples. For many elements the pairs' strength can change abruptly with the number of neighbours, which put steps of up to 40 meV per atom in the energies of their measured crystals as we scaled the cells. Such steps turned up with Be, Na, Mg, K, Ca, Cr, Mn, Fe, Co, Ni, Rb, Sr, Tc, Ru, Pd, In, Sn, Cs, Ba, Eu, Re, Os, Tl and Pb, though seldom with some of them. Smaller ones, of up to about 7 meV per atom, also turned up with some of the other elements, most often Mo and W.", "caveats": ["r²SCAN binds monovalent Cu in oxides too weakly against divalent Cu and the metal, by about 0.1 eV for each Cu atom in our test against measurement. So it makes Cu₂O unstable against CuO and Cu, though the real one is stable."]}, "notes": ["r²SCAN binds monovalent Cu in oxides too weakly against divalent Cu and the metal, by about 0.1 eV for each Cu atom in our test against measurement. So it makes Cu₂O unstable against CuO and Cu, though the real one is stable."], "values": {"volume_Å3_per_atom": 11.47, "density_g_per_cm3": 5.67, "formation_energy_eV_per_atom": -2.615, "band_gap_eV": 0.85, "least_direct_gap_eV": 0.93, "magnetic_order": "none"}, "structure": {"cell": {"a": 7.5, "b": 5.038, "c": 15.274, "beta": 107.41}, "sites": [["Cu", "4e", 0.241, 0.2444, 0.0801], ["Nb", "4e", 0.0165, 0.7458, 0.1645], ["Nb", "4e", 0.2479, 0.7502, 0.4242], ["Nb", "4e", 0.4906, 0.2387, 0.3322], ["O", "4e", 0.0037, 0.0703, 0.0985], ["O", "4e", 0.0855, 0.5799, 0.7846], ["O", "4e", 0.1473, 0.0743, 0.453], ["O", "4e", 0.2356, 0.6026, 0.1552], ["O", "4e", 0.2771, 0.0771, 0.845], ["O", "4e", 0.3515, 0.6023, 0.5389], ["O", "4e", 0.4152, 0.0729, 0.2178], ["O", "4e", 0.4591, 0.5732, 0.8997]], "relaxed_in": "r²SCAN+D4", "starting_structure": "a calculated one from the Materials Project", "before_relaxation": {"space_group": "P2_1/c", "cell": {"a": 7.662, "b": 5.101, "c": 15.563, "beta": 107.17}, "sites": [["Cu", "4e", 0.2339, 0.2418, 0.0778], ["Nb", "4e", 0.0171, 0.7404, 0.1649], ["Nb", "4e", 0.2486, 0.7458, 0.4241], ["Nb", "4e", 0.492, 0.2355, 0.3327], ["O", "4e", 0.0027, 0.067, 0.0993], ["O", "4e", 0.0844, 0.585, 0.784], ["O", "4e", 0.1484, 0.0722, 0.4522], ["O", "4e", 0.2338, 0.5978, 0.1534], ["O", "4e", 0.2803, 0.0804, 0.8453], ["O", "4e", 0.348, 0.5996, 0.5389], ["O", "4e", 0.4165, 0.0695, 0.2192], ["O", "4e", 0.4578, 0.5749, 0.9]]}}, "notes_on_the_results": {"notes": ["Relaxed CuNb₃O₈: space group P2_1/c, 48 atoms in the primitive cell, 11.47 Å³ per atom, 5.67 g/cm³", "Neighbours: Cu has 6 O at 2.07 to 2.36 Å [CuO₆ octahedron, uneven bonds, angles 77 to 104°]. Nb1 has 6 O (5 at 1.84 to 2.06 and 1 at 2.34 Å) [NbO₆ octahedron, uneven bonds, angles 75 to 105°]. Nb2 and Nb3 have 6 O at 1.85 to 2.28 Å [NbO₆ octahedron, uneven bonds, angles 76 to 107°]. O1, O3 and O7 have 2 Nb at 1.87 to 2.06 Å and 1 Cu at 2.07 to 2.29 Å. O2 and O5 have 3 Nb at 1.91 to 2.34 Å. O4 and O6 have 2 Nb (1 at 1.84 to 1.85 and 1 at 2.12 to 2.13 Å) and 1 Cu at 2.11 to 2.14 Å. O8 has 2 Nb at 1.93 and 1.95 Å (135° apart) and 1 Cu at 2.36 Å. The shortest Nb–Nb distance is 3.22 Å and Cu–Nb 3.23 Å.", "Formation energy: −2.615 eV per atom, from fcc Cu (space group Fm-3m), bcc Nb (space group Im-3m) and O₂ molecules.", "Magnetism: no moments. No lower state came from starting with parallel or opposed spins.", "Band gap (r²SCAN+D4): 0.85 eV, indirect, from the zone-boundary point k = (0.5, 0.5, −0.5) to a point near k = (0, 0.26, 0). The least direct gap is 0.93 eV, at a point near k = (0, 0.36, 0). Here k is in the reciprocal axes of the conventional cell."]}, "run_times": {"this_calculation": ["The learned potential PET-MAD, first guess at the structure, which DFT may not use (48 atoms): 20 s on 4 vCPUs (Intel Xeon).", "r²SCAN+D4 single point, 5 runs (48 atoms): from 7 s (24 k-points, light settings) to 84 s (96 k-points) on 16 vCPUs, summing to 2.6 min.", "r²SCAN+D4 relaxation (48 atoms, 36 k-points, 7 steps): 22 s on 16 vCPUs (AMD EPYC).", "r²SCAN+D4 single point with band energies, 2 runs (48 atoms, 48 k-points): 29 s (bands at 59 k-points) and 60 s (bands at 103 k-points) on 16 vCPUs (AMD EPYC).", "Together these used 72 vCPU-minutes."]}}